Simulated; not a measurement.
{"formula": "Ti2VGa2", "space_group": "P4/mbm", "property": "relaxed structure and formation energy", "method": {"name": "r²SCAN", "program": "dft", "known_error": "On magnetic metals in our tests, it missed measured formation enthalpies by 0.08 eV per atom and volumes by 2% on average. Its competing phases and elements may have used any of our builds. Put on one zero, their energies agreed within 0.13 meV per atom in nine of ten, but about one magnetic run in fifty ended in another state."}, "notes": ["A learned potential took the relaxation's first steps, and DFT finished it. No distortion of lower symmetry was looked for, except any that an order of spins or orbitals brings, so the crystal may be unstable against one.", "The hull is built from a list of measured and predicted phases of these elements, in the same method. Most of those were relaxed by a learned potential and then loosely by DFT, which in a few left the potential's cell as it was.", "In our tests the cohesive energies of 22 transition metals missed by 0.4 eV per atom on average, and a compound carries its elements' errors in proportion.", "The states at the Fermi level are averaged over about 0.1 eV.", "The formation energy is relative to ω-Ti (lower in r²SCAN than its usual form), bcc V and α-Ga.", "Our list of phases has no other structure of this formula, so none was compared.", "r²SCAN can give a metal moments that are too large, or that the real one lacks, and can choose the wrong order."], "structure": {"cell": {"a": 6.778, "c": 3.457}, "sites": [["Ti", "4g", 0.1736, 0.6736, 0], ["V", "2b", 0, 0, 0.5], ["Ga", "4h", 0.3713, 0.8713, 0.5]], "relaxed_in": "r²SCAN", "before_relaxation": {"source": "a calculated one from the Alexandria database", "space_group": "P4/mbm", "cell": {"a": 6.772, "c": 3.472}, "sites": [["Ti", "4g", 0.1739, 0.6739, 0], ["V", "2b", 0, 0, 0.5], ["Ga", "4h", 0.3699, 0.8699, 0.5]]}}, "values": {"formation_energy_eV_per_atom": -0.431, "energy_above_hull_meV_per_atom": 31, "cohesive_energy_eV_per_atom": 4.37, "band_gap_eV": 0.0, "states_at_fermi_level_per_eV_per_atom": 0.43, "unenhanced_sommerfeld_coefficient_mJ_per_K2_per_mol_of_atoms": 1.01, "density_g_per_cm3": 5.98, "volume_Å3_per_atom": 15.88, "magnetic_order": "antiferromagnetic", "kind_of_order_is_decided_in_this_method": true, "net_moment_μB_per_formula_unit": 0.0, "dimensions_of_bonding": 3, "is_polar": false, "nearest_neighbours_Å": {"Ga–Ga": 2.47, "Ti–Ga": 2.57, "V–Ga": 2.66}, "neighbours": {"Ti": "6 Ga (2 at 2.57 and 4 at 2.70 Å), 4 V at 3.04 Å and 1 Ti at 3.33 Å", "V": "4 Ga at 2.66 Å, 8 Ti at 3.04 Å and 2 V at 3.46 Å", "Ga": "1 Ga at 2.47 Å, 6 Ti (2 at 2.57 and 4 at 2.70 Å) and 2 V at 2.66 Å"}, "lowest_mixture_of_other_formulas": [{"formula": "TiGa", "space_group": "P4/mmm", "share_of_atoms": 0.4, "formation_energy_eV_per_atom": -0.527, "structure_is_from": "the Materials Project"}, {"formula": "Ti4VGa3", "space_group": "I4/mcm", "share_of_atoms": 0.4, "formation_energy_eV_per_atom": -0.49, "structure_is_by_analogy": true}, {"formula": "V3Ga", "space_group": "Fm-3m", "share_of_atoms": 0.2, "formation_energy_eV_per_atom": -0.278, "structure_is_from": "our own calculations"}], "energy_above_that_mixture_meV_per_atom": 31}, "run_times": {"relaxation_and_ground_state": ["The learned potential PET-OMat, first guess at the structure, which DFT may not use (10 atoms): 8 s on 4 vCPUs (Intel Xeon).", "r²SCAN single point, 5 runs (10 atoms): from 12 s (256 k-points, light settings) to 29 s (256 k-points, spin-polarised, light settings) on 4 vCPUs (Intel Xeon), summing to 1.8 min.", "r²SCAN single point, 9 runs (spin-polarised): from 8 s (20 atoms, 128 k-points, light settings) to 46 s (20 atoms, 288 k-points) on 16 vCPUs, summing to 2.6 min.", "r²SCAN relaxation (10 atoms, 224 k-points, spin-polarised, 5 steps): 8 s on 16 vCPUs (AMD EPYC).", "r²SCAN single point with band energies (20 atoms, 288 k-points, bands at 88 k-points, spin-polarised): 29 s on 16 vCPUs (AMD EPYC).", "Together these used 59 vCPU-minutes."]}}